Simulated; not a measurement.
{"formula": "C8H16Au2N8Pt", "space_group": "P-1", "property": "band gap under pressure", "method": {"name": "r²SCAN+rVV10, from cells of slightly less and more volume with the shape and atoms relaxed, at 0 K", "program": "dft", "known_error": "In our tests of r²SCAN on nine mostly stiff crystals without moments, the gap's dE/d ln V was on average 1.0 eV from the measured one and its dE/dP 7 meV per GPa, though a soft crystal's error per GPa can be many times that."}, "notes": ["Its molecules, chains or layers are only weakly bound to one another, so the modulus, and any slope per GPa, is rough.", "The slopes leave out spin–orbit coupling, which can change them.", "The remaining notes are on the crystal's structure and ground state.", "With spin–orbit coupling a gap in r²SCAN+rVV10 is usually too narrow, so it needn't be nearer the real one than the gap without."], "caution": "The crystal's structure or ground state is in some doubt; see the notes after the results.", "structure": {"cell": {"a": 6.246, "b": 6.871, "c": 8.928, "alpha": 87.69, "beta": 78.49, "gamma": 74.81}, "sites": [["Pt", "1a", 0, 0, 0], ["Au", "1d", 0.5, 0, 0], ["Au", "1h", 0.5, 0.5, 0.5], ["C", "2i", 0.0435, 0.8165, 0.2964], ["C", "2i", 0.1545, 0.9998, 0.6725], ["C", "2i", 0.3367, 0.3523, 0.3975], ["C", "2i", 0.403, 0.2781, 0.9279], ["N", "2i", 0.0674, 0.7497, 0.136], ["N", "2i", 0.1113, 0.8518, 0.7926], ["N", "2i", 0.2384, 0.2688, 0.336], ["N", "2i", 0.3369, 0.4402, 0.8836], ["H", "2i", -0.0136, 0.793, 0.768], ["H", "2i", 0.0208, 0.6956, 0.3756], ["H", "2i", 0.0463, 0.3322, 0.8683], ["H", "2i", 0.1738, 0.936, 0.559], ["H", "2i", 0.1998, 0.8553, 0.3045], ["H", "2i", 0.2238, 0.6558, 0.0983], ["H", "2i", 0.2494, 0.7328, 0.793], ["H", "2i", 0.3122, 0.0364, 0.6797]], "relaxed_in": "r²SCAN+rVV10", "starting_structure": "a measured one from the Crystallography Open Database"}, "values": {"gap_slope_with_pressure_meV_per_GPa": -258, "gap_slope_with_log_volume_eV": 4.28, "least_direct_gap_slope_with_log_volume_eV": 4.31, "hydrostatic_bulk_modulus_GPa": 16.6}, "ground_state": {"method": "r²SCAN+rVV10", "program": "dft", "energy_above_hull_meV_per_atom": 173, "band_gap_eV": 1.98, "band_gap_with_spin_orbit_eV": 1.79, "magnetic_order": "none"}, "notes_on_the_results": {"notes": ["With 2% less and more volume (steps of 0.02 in ln V), and the shape and atoms relaxed, the pressure changes by +0.36 and −0.31 GPa, which is a bulk modulus of 16.6 GPa. Each 1% of volume changes a by 0.35%, b by 0.22% and c by 0.39%, and the angles too.", "The r²SCAN+rVV10 gap changes by −87 meV when squeezed and by +84 meV when stretched, so dE/d ln V is 4.28 eV and dE/dP is −257.8 meV per GPa.", "The least direct gap changes by −88 meV when squeezed and by +85 meV when stretched, so its dE/d ln V is 4.31 eV and its dE/dP is −259.8 meV per GPa.", "The remaining notes are on the crystal's structure and ground state.", "In our tests on crystals of molecules, so narrow a gap in r²SCAN+rVV10 was typically 25 to 40% narrower than HSE06's."]}, "run_times": {"this_property": ["r²SCAN+rVV10 relaxation in a fixed cell, 11 runs (35 atoms, 120 k-points): from 32 s (2 steps) to 1.8 min (7 steps) on 16 vCPUs (Intel Xeon), summing to 10 min.", "r²SCAN+rVV10 single point with band energies, 3 runs (35 atoms, 32 k-points, bands at 77 k-points): 13 to 16 s each on 16 vCPUs (Intel Xeon), summing to 44 s.", "Together these used 2.9 vCPU-hours."]}}